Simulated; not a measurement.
{"step": "(CH3)2NNH2* → N(CH3)2* + NH2*", "covered_by": "F*, 10 in the cell, or 9.7 a nm²", "face": "Ir(111)", "about": "Part of a network of reactions for the thermal atomic layer deposition of Ir on itself. The slab was cut from the crystal at rev-vdW-DF2's lattice (a = 3.859 Å), and is 11.1 Å thick, with its lowest 67% of atoms held. In rev-vdW-DF2's tests of this slab with Cl, CO and an adatom, a finer k-mesh than the energies' moved an energy of adsorption by up to 0.02 eV (1.0%), a wider cell (where the site was the same) by 0.05 eV (2.3%), and more held layers by 0.06 eV (2.9%), where the percentages are of those energies' mean size.", "method": "Plane-wave PAW DFT in our DFT code. rev-vdW-DF2 made the structures and vibrations, from starts that learned potentials proposed, and r²SCAN+rVV10, optB88-vdW and RPBE are single points on those structures. optB88-vdW is close kin to rev-vdW-DF2, so their agreement shows little. RPBE has no dispersion, so it binds large fragments too weakly, to the slab and to each other. A star marks what is adsorbed. Energies are electronic, with no zero-point energy unless they say so. PET-MAD ran with D3 dispersion. The slab is Ir96, with its lowest 64 atoms held, in a cell of 1.03 nm² by 27.5 Å, with a dipole correction. Its k-mesh is 2×2 shifted for structures and 3×3 shifted for energies, which are extrapolated from a Gaussian smearing of 0.2 eV. Each energy had a search for lower electronic states. rev-vdW-DF2's also tested for a magnet, and the other methods have spin only where it found one. In a bond or a structure the slab's atoms are marked (s) and the layer's (l), and z is from the slab's highest atom under the layer alone. Atoms count as bonded within 1.22 times the sum of their covalent radii plus 0.1 Å, and hollows of different stacking aren't told apart. Wavenumbers are with the slab held still, so by the reduced mass the stretch of a bond to one of its atoms is too low, by up to about half where that atom is much the lighter. The layer is held still too, so the stretch of a heavy atom's bond to one of its light atoms can be several times too low. The layer's copies are spectators, and whatever the equation names is added to them. Every structure has that same count, which stay whole on the slab but are arranged anew, and its energy is taken against the layer alone, as its own search arranged it, which needn't be the lowest way. What is added can squeeze the spectators into the rest of a small cell, which can cost more than on a wide face at this coverage. Only a metal atom that is added, bare or in a complex, may bond to spectators, and not if one of its ligands is their like. Any other bond to one counts as another species, and so as another step. Whether such a layer would form, or last at a process's temperature, isn't tested here. Each reactant and product is at its lowest found, in a cell of its own with the whole layer.", "the_layer_alone_in_rev-vdW-DF2": {"copies_by_their_bonds": {"F to 1 Ir": 10}}, "search": "The learned potential PET-MAD began 18 scans and 40 guesses with the bonds half made, tried tops in 64 further arrangements of the spectators, and refined the lowest. DFT tried 3 of its lowest paths, and a lower one may exist. Moves between sites, of the spectators too, are taken to be faster than the step.", "known_errors": ["Against 15 barriers of small molecules on Ru, Rh, Ir and NiAl, derived from measurements (three are those of functionals that match molecular beams, one of them RPBE), the mean absolute error was 0.41 eV (46% of the mean size) in rev-vdW-DF2, 0.50 (55%) in r²SCAN+rVV10, 0.35 (39%) in optB88-vdW and 0.16 (18%) in RPBE. On average rev-vdW-DF2 put the 7 from the gas 0.56 eV (77%) too low, the 5 splittings on the surface 0.29 eV (31%) too low and the 3 recombinations 0.28 eV (22%) too high. In rev-vdW-DF2, 29 differences between them of over 0.2 eV (0.87 on average) were 58% off, and 86% had the right sign. So rev-vdW-DF2 missed our pass mark (0.2 eV and 25%, with differences under 50% off and 85% right in sign). RPBE met it. Trends between faces are barely tested. No measured case had a halogen, a precursor or a large ligand, or was on Mo or a silicide.", "That check is of clean faces. Among spectators only two values were checked, water's binding among O on Ru and CO's barrier to burning among O on Rh (with 0.44 of a layer, against the measured 0.5), and the mean absolute error was 0.18 eV (20% of the mean size) in rev-vdW-DF2, 0.33 (37%) in r²SCAN+rVV10, 0.18 (21%) in optB88-vdW and 0.27 (30%) in RPBE. These are too few for a pass.", "A lower arrangement may exist. A fragment that is no step's reactant has seldom had such a start.", "Of 161 random states and tops on covered faces, a search twice as long from another seed found one lower by over 0.1 eV for 29 (18%), by 1.12 eV at most, and only a higher one for 25. It found one for 1 of the 2 that had none.", "In 14 random cases with no spin in the narrower cells, VASP's r²SCAN+rVV10 gave the saddles' heights over their two ends within 0.008 eV of this program's on average (1.0% of their mean size), and 0.04 eV at worst."], "outcome": "The top is a saddle that was converged on DFT's forces, with a negative curvature along its mode. DFT relaxations from its two sides gave the structures before and after it. Those could stop at 0.05 eV/Å, so either may be a shelf and no true minimum.", "top_above_the_reactants_eV": {"covered": {"r²SCAN+rVV10": 0.91, "optB88-vdW": 0.79, "RPBE": 0.9}, "clean": {"rev-vdW-DF2": 0.2, "r²SCAN+rVV10": 0.29, "optB88-vdW": 0.17, "RPBE": 0.2}}, "top_above_the_free_molecule_eV": {"covered": {"r²SCAN+rVV10": -3.34, "optB88-vdW": -3.11, "RPBE": -1.3, "signs": "agree"}, "clean": {"rev-vdW-DF2": -1.65, "r²SCAN+rVV10": -1.91, "optB88-vdW": -1.66, "RPBE": -0.27}}, "top_above_the_products_eV": {"covered": {"r²SCAN+rVV10": 1.44, "optB88-vdW": 1.14, "RPBE": 1.08}, "clean": {"rev-vdW-DF2": 1.08, "optB88-vdW": 1.03, "RPBE": 1.01}}, "reaction_energy_eV": {"covered": {"rev-vdW-DF2": -0.42, "r²SCAN+rVV10": -0.53, "optB88-vdW": -0.35, "RPBE": -0.17, "range": "0.36 eV, 98% of their mean size (0.18 eV without RPBE)", "signs": "agree"}, "clean": {"rev-vdW-DF2": -0.88, "r²SCAN+rVV10": -0.96, "optB88-vdW": -0.86, "RPBE": -0.81}}, "rise_of_the_top_from_the_clean_face_eV": {"r²SCAN+rVV10": -1.44, "optB88-vdW": -1.45, "RPBE": -1.03, "signs": "agree"}, "rates": {"about": "By transition-state theory, at kT/h over the highest in free energy of the top and the two sides, with no tunnelling, diffusion or count of equivalent paths. Where two fragments meet, a constant is per site, and is to be multiplied by both coverages. The adsorbate's atoms vibrate harmonically on a rigid slab, with imaginary modes and those under 50 cm⁻¹ raised to that, which understates the entropy of what is loosely bound. They leave out the layer's own vibrations and the entropy of its arrangements.", "°C": [200, 300, 400], "forward": {"rev-vdW-DF2_zero_point_change_to_the_top_eV": -0.14, "rev-vdW-DF2_prefactor_over_the_top_at_300_°C_per_s": "1.5e+13", "log10_rate_constant_per_s": {"rev-vdW-DF2": [5.7, 7.1, 8.1], "r²SCAN+rVV10": [4.9, 6.4, 7.5], "optB88-vdW": [6.1, 7.4, 8.4], "RPBE": [4.9, 6.5, 7.5], "range": [1.2, 1.0, 0.9], "range_without_RPBE": [1.2, 1.0, 0.9]}}, "backward": {"rev-vdW-DF2_zero_point_change_to_the_top_eV": -0.02, "rev-vdW-DF2_prefactor_over_the_top_at_300_°C_per_s": "1.5e+13", "log10_rate_constant_per_s": {"rev-vdW-DF2": [0.0, 2.3, 4.0], "r²SCAN+rVV10": [-2.0, 0.7, 2.6], "optB88-vdW": [1.2, 3.3, 4.8], "RPBE": [1.9, 3.9, 5.3], "range": [3.9, 3.2, 2.7], "range_without_RPBE": [3.2, 2.6, 2.2]}}, "from_the_gas": {"about": "Of an ideal gas that is trapped at every collision, and then either leaves or takes this step, on 15 sites a nm². It assumes a free way to where the path begins, which may be a ready hole in the layer, so the real chance may be orders of magnitude lower.", "collisions_per_site_and_s_at_10_Pa": [10000.0, 9500.0, 8700.0], "log10_chance_per_collision_if_the_way_in_is_free": {"rev-vdW-DF2": [0.0, 0.0, 0.0], "r²SCAN+rVV10": [0.0, 0.0, 0.0], "optB88-vdW": [0.0, 0.0, 0.0], "RPBE": [0.0, 0.0, 0.0], "range": [0.0, 0.0, 0.0], "range_without_RPBE": [0.0, 0.0, 0.0]}}}, "in_rev-vdW-DF2": {"apart": {"(CH3)2NNH2*": "N to 1 Ir (×2)", "N(CH3)2*": "N to 2 Ir", "NH2*": "N to 2 Ir"}, "along_the_path": {"before": {"eV_against_the_top_on_the_structures_mesh": -0.72, "parting_N5–N10_Å": 1.49, "bonded": "N to 1 Ir (×2)"}, "top": {"eV_against_the_top_on_the_structures_mesh": 0.0, "parting_N5–N10_Å": 2.54, "bonded": "N to 1 Ir (×2)"}, "after": {"eV_against_the_top_on_the_structures_mesh": -0.04, "parting_N5–N10_Å": 2.99, "bonded": "N to 1 Ir (×2)"}}, "at_the_top": {"bonds_to_the_slab_Å": {"N5–Ir(s)": [1.95], "N10–Ir(s)": [1.92]}, "own_bonds_Å": {"C1–N5": 1.46, "N5–C6": 1.45}, "bader_charge_e": 0.25, "bader_charges_e": {"C1": 0.33, "N5": -0.81, "C6": 0.32, "N10": -0.89}, "work_function_eV": {"the_layer_alone": 8.0, "with_it": 6.43}, "wavenumbers_cm-1": "76i 85 135 197 245 282 296 304 324 348 448 549 595 743 876 907 974 1016 1043 1118 1178 1327 1363 1381 1385 1404 1416 1451 2784 2855 2923 2986 3003 3014 3176 3316", "to_the_nearest_spectators_Å": ["H12–F(l) 1.82", "H11–F(l) 1.89", "H7–F(l) 2.52"], "structure_Å": "C1 0.00 0.00 3.06; H2 -0.60 -0.79 2.59; H3 -0.69 0.80 3.39; H4 0.54 -0.40 3.93; N5 0.96 0.57 2.12; C6 2.00 1.36 2.74; H7 3.00 1.11 2.30; H8 2.04 1.19 3.83; H9 1.83 2.44 2.55; N10 2.13 -1.68 1.96; H11 1.53 -2.38 2.43; H12 3.06 -1.56 2.39; Ir(s) 0.74 0.65 0.19; Ir(s) 2.06 -1.66 0.04; F(l) 4.82 -1.50 1.93; F(l) 0.65 -3.98 1.92; F(l) 4.72 2.90 1.92"}}, "doubts": ["The barrier to getting through the layer from the gas has no estimate here, and may be what limits this step.", "Some of these results are doubtful; see the notes after them."], "notes_on_the_results": {"doubts": ["In rev-vdW-DF2 the minimum just after the top is shallow, and lies about 1.21 eV above the products' own states. The way on from there wasn't followed, so the barrier may be too low."]}, "run_times": ["a search for a fragment's layers with the learned potential PET-MAD (118 atoms): 2,085 s on 16 vCPUs (AMD EPYC).", "anneals by molecular dynamics, and relaxations with a learned potential, and not DFT (106 atoms): 127 s on one shared H100.", "relaxations with a learned potential, and not DFT (106 atoms): 1 s on one shared H100.", "rev-vdW-DF2 relaxation of a slab in our DFT code, 5 runs (106 atoms): 62 to 95 s each on 16 vCPUs (AMD EPYC).", "rev-vdW-DF2 single point on a slab in our DFT code, with a search for lower electronic states, 3 runs (106 to 118 atoms): 51 to 1,181 s each on 16 vCPUs (AMD EPYC, Intel Xeon).", "a search for a fragment's poses with the learned potential PET-MAD (108 atoms): 702 s on 16 vCPUs (AMD EPYC).", "a search for a step's saddles with the learned potential PET-MAD, 2 runs (108 to 118 atoms): 1,346 to 1,787 s each on 16 vCPUs (AMD EPYC).", "a search for a fragment's poses among spectators with the learned potential PET-MAD (118 atoms): 423 s on 16 vCPUs (Intel Xeon).", "rev-vdW-DF2 search for a saddle and its ends in our DFT code, with the learned potential PET-MAD choosing the steps (118 atoms): 2,730 s on 16 vCPUs (Intel Xeon).", "r²SCAN+rVV10 single point on a slab in our DFT code, with a search for lower electronic states, 2 runs (106 to 118 atoms): 230 to 360 s each on 16 vCPUs (AMD EPYC).", "optB88-vdW single point on a slab in our DFT code, with a search for lower electronic states, 2 runs (106 to 118 atoms): 83 to 128 s each on 16 vCPUs (AMD EPYC, Intel Xeon).", "RPBE single point on a slab in our DFT code, with a search for lower electronic states, 2 runs (106 to 118 atoms): 55 to 94 s each on 16 vCPUs (AMD EPYC, Intel Xeon).", "rev-vdW-DF2 force constants of an adsorbate by finite differences in our DFT code, 2 runs (118 atoms): 1,499 to 3,468 s each on 16 vCPUs (Intel Xeon)."]}